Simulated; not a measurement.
{"formula": "K2CeScS4", "space_group": "P2/m", "property": "electric field gradients and quadrupole couplings", "method": {"name": "r²SCAN+rVV10", "program": "dft", "known_error": "In our tests on 74 crystals, none a known magnet or with a U, 83 quadrupole couplings lay typically 10% from the measured ones, but small ones can be far off, and in four salts with nearly degenerate d orbitals Fe's Mössbauer splittings were mostly 1.6 to 3 times too large."}, "notes": ["The gradients are for atoms at rest. Vzz is the tensor's principal value of largest size. A coupling is the size of eQVzz/h, for the isotope's tabulated quadrupole moment Q (Stone, IAEA, INDC(NDS)-0833, 2021). A site's number counts its element's sites in the structure's order.", "Spin–orbit coupling is left out, which can move the gradients at and beside Ce. In our tests it moved some heavy elements' by next to nothing, and Bi's in Bi₂Se₃ by over half.", "The gradients are those of the magnetic state, whose order, uneven filling of the orbitals or slight distortion can give a site a gradient or an asymmetry that the structure's symmetry forbids. Where it makes a site's atoms differ, the largest is given. An NQR line leaves out the hyperfine field of that order, which would split it.", "The remaining notes are on the crystal's structure and ground state.", "r²SCAN leaves the 4f electron of trivalent Ce at the Fermi level, which can make an insulator a metal. A partly filled 4f shell has several states in r²SCAN, and a calculation can end in one that is up to 0.1 eV per atom above the lowest.", "Beside the open 4f shell of trivalent Ce, Eu or Yb, the gap in r²SCAN+rVV10 usually opens at the 4f levels, and was 4 to 8 times too narrow in our tests on five oxides.", "r²SCAN+rVV10 can choose the wrong magnetic order, or give one to a crystal that really has none."], "caution": "The crystal's structure or ground state is in some doubt; see the notes after the results.", "structure": {"cell": {"a": 6.97, "b": 4.017, "c": 7.605, "beta": 107.61}, "sites": [["K", "1a", 0, 0, 0], ["K", "1e", 0.5, 0.5, 0], ["Ce", "1f", 0, 0.5, 0.5], ["Sc", "1g", 0.5, 0, 0.5], ["S", "2m", 0.2567, 0, 0.7055], ["S", "2n", 0.2856, 0.5, 0.3027]], "relaxed_in": "r²SCAN+rVV10", "starting_structure": "a calculated one from the Alexandria database"}, "values": {"sites": {"K1": {"Vzz_1e21_V_per_m2": -1.6, "asymmetry": 0.18, "isotope": "39K", "quadrupole_coupling_size_MHz": 2.33, "highest_NQR_line_MHz": 1.17}, "K2": {"Vzz_1e21_V_per_m2": -2.31, "asymmetry": 0.25, "isotope": "39K", "quadrupole_coupling_size_MHz": 3.37, "highest_NQR_line_MHz": 1.7}, "Ce": {"Vzz_1e21_V_per_m2": null}, "Sc": {"Vzz_1e21_V_per_m2": 1.11, "asymmetry": 0.55, "Vzz_axis": "at 88° to its shortest bond (to S)", "isotope": "45Sc", "quadrupole_coupling_size_MHz": 5.92, "highest_NQR_line_MHz": 1.23}, "S1": {"Vzz_1e21_V_per_m2": 2.81, "asymmetry": 0.47, "isotope": "33S", "quadrupole_coupling_size_MHz": 4.72, "highest_NQR_line_MHz": 2.45}, "S2": {"Vzz_1e21_V_per_m2": -3.15, "asymmetry": 0.5, "isotope": "33S", "quadrupole_coupling_size_MHz": 5.29, "highest_NQR_line_MHz": 2.75}}}, "ground_state": {"method": "r²SCAN+rVV10", "program": "dft", "energy_above_hull_meV_per_atom": 35, "magnetic_order": "ferromagnetic", "kind_of_order_is_decided_in_this_method": false}, "notes_on_the_results": {"notes": ["In 10²¹ V/m², Vzz comes out as +5.91 (asymmetry 0.68) at Ce. That isn't given as a value, since the f shell may be partly filled, and this calculation can't be relied on for which of its orbitals are filled.", "The remaining notes are on the crystal's structure and ground state.", "The magnetic order is undecided, since the lowest states are too close to rank with confidence.", "The gap depends on the order: in r²SCAN+rVV10 and on the same k-points, another state, with opposed spins and no net moment, has a gap that is 0.05 eV wider."]}, "run_times": {"this_property": ["r²SCAN+rVV10 single point with electric field gradients (8 atoms, 256 k-points, spin-polarised): 2.5 min on 16 vCPUs (Intel Xeon)."]}}